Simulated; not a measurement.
{"formula": "FrKF4", "space_group": "C2/c", "property": "electric field gradients and quadrupole couplings", "method": {"name": "r²SCAN", "program": "dft", "known_error": "In our tests on 74 crystals, none a known magnet or with a U, 83 quadrupole couplings lay typically 10% from the measured ones, but small ones can be far off, and in four salts with nearly degenerate d orbitals Fe's Mössbauer splittings were mostly 1.6 to 3 times too large."}, "notes": ["The gradients are for atoms at rest. Vzz is the tensor's principal value of largest size. A coupling is the size of eQVzz/h, for the isotope's tabulated quadrupole moment Q (Stone, IAEA, INDC(NDS)-0833, 2021). A site's number counts its element's sites in the structure's order.", "We haven't compared a gradient at Fr with measurement, so the known error doesn't cover it.", "The gradients are those of the magnetic state, whose order, uneven filling of the orbitals or slight distortion can give a site a gradient or an asymmetry that the structure's symmetry forbids. Where it makes a site's atoms differ, the largest is given. An NQR line leaves out the hyperfine field of that order, which would split it.", "The values leave out spin–orbit coupling.", "The remaining notes are on the crystal's structure and ground state.", "Nearly all the compounds of Fr from which the hull is built are copies of like elements' compounds, so a missing competing phase is likelier than usual.", "Where the moments lie on non-metals, the gap in r²SCAN can be far narrower than a hybrid functional's.", "With spin–orbit coupling a gap in r²SCAN is usually too narrow, so it needn't be nearer the real one than the gap without.", "r²SCAN can choose the wrong magnetic order, or give one to a crystal that really has none."], "caution": "Some of these results are doubtful; see the notes after them.", "structure": {"cell": {"a": 10.711, "b": 11.2, "c": 7.234, "beta": 133.74}, "sites": [["Fr", "4e", 0, 0.1404, 0.25], ["K", "4e", 0, 0.5418, 0.25], ["F", "8f", 0.135, 0.3586, 0.1927], ["F", "8f", 0.249, 0.0103, 0.2474]], "relaxed_in": "r²SCAN", "starting_structure": "a guess, made by putting other elements into another crystal's structure, with its cell estimated from like compounds, by learned potentials and a fit to DFT's volumes"}, "values": {"sites": {"Fr": {"Vzz_1e21_V_per_m2": -18.7, "asymmetry": 0.56}, "K": {"Vzz_1e21_V_per_m2": 2.03, "asymmetry": 0.96, "Vzz_axis": "along b", "isotope": "39K", "quadrupole_coupling_size_MHz": 2.96, "highest_NQR_line_MHz": 1.69}, "F1": {"Vzz_1e21_V_per_m2": 25.2, "asymmetry": 0.02}, "F2": {"Vzz_1e21_V_per_m2": 25.5, "asymmetry": 0.01}}}, "ground_state": {"method": "r²SCAN", "program": "dft", "energy_above_hull_meV_per_atom": 34, "magnetic_order": "antiferromagnetic"}, "notes_on_the_results": {"notes": ["Where the asymmetry is near 1, Vzz's sign and axis say little."]}, "run_times": {"this_property": ["r²SCAN single point with electric field gradients (24 atoms, 64 k-points, spin-polarised): 40 s on 16 vCPUs (Intel Xeon)."]}}